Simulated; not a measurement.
{"formula": "Cs3KZn2F9", "space_group": "P-3m1", "property": "band gap", "method": {"name": "HSE06, without phonons or spin–orbit coupling", "program": "dft", "known_error": "In our tests HSE06 and r²SCAN disagreed on which magnets are half-metals, as on Co₂MnSi and Co₂FeSi, and we have no test of one spin's gap against measurement."}, "notes": ["HSE06 exaggerates a metal's splitting of the spins, and can make a half-metal of one that really has no such gap, or no moments.", "The calculation keeps the crystal's symmetry, so it could miss a gap that needs orbitals or charges to order, or atoms to pair.", "The remaining notes are on the crystal's structure and ground state.", "Without a U, r²SCAN can turn an insulating oxide or halide with moments into a metal.", "r²SCAN can give a metal moments that are too large, or that the real one lacks, and can choose the wrong order."], "caution": "The crystal's structure or ground state is in some doubt; see the notes after the results.", "values": {"band_gap_eV": 0.0, "gap_of_one_spin_eV": 7.87, "sizes_of_the_largest_moments_within_atomic_spheres_μB": {"Zn": 0.12, "F": 0.11}}, "structure": {"cell": {"a": 6.17, "c": 7.712}, "sites": [["Cs", "1a", 0, 0, 0], ["Cs", "2d", "1/3", "2/3", 0.3409], ["K", "1b", 0, 0, 0.5], ["Zn", "2d", "1/3", "2/3", 0.8528], ["F", "3e", 0.5, 0, 0], ["F", "6i", 0.1854, 0.8146, 0.7067]], "relaxed_in": "r²SCAN", "starting_structure": "a calculated one from the Alexandria database"}, "ground_state": {"method": "r²SCAN", "program": "dft", "energy_above_hull_meV_per_atom": 19, "band_gap_eV": 0.0, "magnetic_order": "ferromagnetic", "kind_of_order_is_decided_in_this_method": false}, "notes_on_the_results": {"notes": ["It is a half-metal in HSE06: the majority spin has a gap of 7.87 eV, with the Fermi level about 0.9 eV above the gap's lower edge.", "In r²SCAN it is a half-metal too.", "The remaining notes are on the crystal's structure and ground state.", "The magnetic order is undecided, since a rougher run with opposed spins, which are slight within the atomic spheres, ended near or below parallel spins and wasn't followed up.", "The ground state's Fermi level lies about 0.1 eV below a gap of about 5.8 eV, with 1 hole between them for every 15 atoms."]}, "run_times": {"this_property": ["HSE06 single point with band energies (15 atoms, 72 k-points, bands at 1 k-point, spin-polarised): 57 s on 16 vCPUs (Intel Xeon)."]}}